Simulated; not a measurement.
{"formula": "Rh2O2F3", "space_group": "C2/c", "property": "magnetic moments under pressure", "method": {"name": "r²SCAN, from cells of slightly less and more volume with the shape and atoms relaxed, at 0 K", "program": "dft", "known_error": "In our tests of r²SCAN on three strongly magnetic metals, the net moment's fall with pressure was within 12% of the measured one in two of them, but three times too small in YFe₂, and in 29 crystals whose d ln m/d ln V was 1 or more, another meta-GGA found no magnetic order in half, and typically differed by a factor of two in the rest."}, "notes": ["The remaining notes are on the crystal's structure and ground state.", "Without a U, r²SCAN can turn an insulating oxide or halide with moments into a metal.", "r²SCAN can give a metal moments that are too large, or that the real one lacks, and can choose the wrong order."], "caution": "The crystal's structure or ground state is in some doubt; see the notes after the results.", "structure": {"cell": {"a": 12.363, "b": 4.679, "c": 5.409, "beta": 100.94}, "sites": [["Rh", "8f", 0.1516, 0.2404, 0.2911], ["O", "8f", 0.2018, 0.092, 0.632], ["F", "4e", 0, 0.0676, 0.25], ["F", "8f", 0.0978, 0.4167, 0.951]], "relaxed_in": "r²SCAN", "starting_structure": "a guess, made by putting other elements into another crystal's structure, and relaxing or resizing it with learned potentials"}, "values": {"log_moment_slope_with_log_volume": 0.1, "hydrostatic_bulk_modulus_GPa": 137}, "ground_state": {"method": "r²SCAN", "program": "dft", "energy_above_hull_meV_per_atom": 0, "magnetic_order": "antiferromagnetic", "kind_of_order_is_decided_in_this_method": false}, "notes_on_the_results": {"notes": ["With 2% less and more volume (steps of 0.02 in ln V), and the shape and atoms relaxed, in the same magnetic order, the pressure changes by +2.87 and −2.60 GPa, which is a bulk modulus of 137 GPa. Each 1% of volume changes a by 0.29%, b by 0.28% and c by 0.41%, and the angles too.", "The integral of the spin density's size, which is 0.15 μB per atom, changes by −0.21% when squeezed and by +0.20% when stretched, so d ln m/d ln V is 0.10.", "The remaining notes are on the crystal's structure and ground state.", "The magnetic order is undecided, since the lowest states are too close to rank with confidence."]}, "run_times": {"this_property": ["r²SCAN relaxation in a fixed cell, 7 runs (28 atoms, 324 k-points, spin-polarised): from 43 s to 1.7 min (both of those: 2 steps) on 16 vCPUs (AMD EPYC), summing to 9.2 min."]}}